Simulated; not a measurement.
{"formula": "TlMgTiBr6", "space_group": "Cc", "property": "band gap", "method": {"name": "HSE06, without phonons or spin–orbit coupling, but for the values that name the coupling", "program": "dft", "known_error": "In our tests on 44 magnetic insulators of 3d metals, HSE06 missed the measured gap, mostly an edge of absorption, by 0.7 eV on average, and was usually too wide."}, "notes": ["Excitations within a partly filled d shell can absorb light far below this gap.", "That is with the moments along c, and is only an estimate, since a magnet's band edges may be other states in the two methods.", "Coordinates of k are in the reciprocal axes of the conventional cell.", "The remaining notes are on the crystal's structure and ground state.", "The crystal's structure is within 0.1 Å of space group P-31c.", "r²SCAN+U+rVV10 can choose the wrong magnetic order, or give one to a crystal that really has none.", "A U can give moments to a compound with one d electron that really has none, as it does the metal SrVO₃, and VO₂, whose ions really pair.", "With a U, an order of the d orbitals can distort a crystal far more than it really does."], "caution": "The crystal's structure or ground state is in some doubt; see the notes after the results.", "structure": {"cell": {"a": 6.832, "b": 11.844, "c": 14.054, "beta": 90.09}, "sites": [["Tl", "4a", 0, 0.0005, 0], ["Mg", "4a", 0.0058, 0.335, 0.75], ["Ti", "4a", 0.0016, 0.3329, 0.25], ["Br", "4a", 0.126, 0.4968, 0.1408], ["Br", "4a", 0.1837, 0.1876, 0.1438], ["Br", "4a", 0.1944, 0.1849, 0.6428], ["Br", "4a", 0.3118, 0.3142, 0.3566], ["Br", "4a", 0.3187, 0.3111, 0.8593], ["Br", "4a", 0.3748, 0.0049, 0.8567]], "relaxed_in": "r²SCAN+U+rVV10 (U = 1.4 eV on Ti)", "starting_structure": "a calculated one from the Alexandria database"}, "values": {"band_gap_eV": 2.53, "gap_type": "direct", "valence_top_at": "zone-boundary point k = (0, 1, 0)", "conduction_bottom_at": "zone-boundary point k = (0, 1, 0)", "least_direct_gap_eV": 2.53, "band_gap_with_spin_orbit_eV": 2.52, "sizes_of_the_largest_moments_within_atomic_spheres_μB": {"Ti": 0.87}}, "ground_state": {"method": "r²SCAN+U+rVV10", "program": "dft", "energy_above_hull_meV_per_atom": 35, "band_gap_eV": 1.64, "band_gap_with_spin_orbit_eV": 1.63, "magnetic_order": "ferromagnetic", "kind_of_order_is_decided_in_this_method": false}, "notes_on_the_results": {"notes": ["Both edges belong to the majority spin.", "The gap with spin–orbit coupling is HSE06's, less the 0.01 eV that the coupling takes from the gap in r²SCAN+U+rVV10 on this structure.", "The remaining notes are on the crystal's structure and ground state.", "The crystal's relaxation began in space group P-31c with 18 atoms in the primitive cell, and didn't keep that symmetry.", "The magnetic order is undecided, since the lowest states are too close to rank with confidence.", "The gap depends on the order: in r²SCAN+U+rVV10 and on the same k-points, another state, with opposed spins and no net moment, has a gap that is 0.15 eV wider."]}, "run_times": {"this_property": ["HSE06 single point with band energies (18 atoms, 18 k-points, bands at 5 k-points, spin-polarised): 2.6 min on 32 vCPUs (Intel Xeon)."]}}